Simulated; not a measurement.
{"material": "amorphous SiO₂/largely crystalline HfO₂ with an oxide layer of 50% Ca and 50% Sc", "family": "dipole layers between amorphous silica and largely crystalline hafnia", "design": {"dopant": "Sc", "codopant": "Ca", "share": 50}, "added_cations_1e14_per_cm2": {"Ca": 3.63, "Sc": 3.63}, "method": "Learned potentials made this structure. NEP89 quenched the two films, and PET-MAD relaxed them, and then, with every mass set to 25 u, melted the middle of the stack at 5000 K, held it at 3200 K for 4.5 ps, cooled it to 1400 K in 9 ps and then to 100 K, and relaxed it. r²SCAN at 500 eV (PAW, Γ point, dipole correction) then relaxed it for up to 12 steps, towards 0.12 eV/Å. Atoms tagged 0 stayed where the potentials put them, and those tagged 2 moved as one body. The undoped stacks' and crystalline oxides' values were calculated beforehand in the DFT code, with the same PAW files. A threshold shift is the vacuum step of a blank, which is the same stack with a layer of HfO₂, less this stack's.", "check_against_measurements": "This method missed its check: for six elements, differences between mean shifts were 0.32 V off, where 0.25 was allowed and predicting no change gives 0.44. That supports a large change's direction, and not its size. The other quantities are unchecked. No measured shift was compared for Ca. Measured with Sc alone, in other stacks: −0.05 V for a whole film of its oxide, with fixed charge taken out (Adachi et al., ECS Transactions 11(4), 157, 2007).", "limits": "There is no silicon channel, gate metal or fixed charge, and the layer was put at the interface by hand. The potentials have no explicit long-range electrostatics. PET-MAD's energies favour large dipoles more than r²SCAN's do, so it probably exaggerates differences between layers. The slab's free faces can set its gap. The melt's height is fixed by an assumed volume for each oxide, which the added thickness mostly repeats.", "note": "This is one small glass. Its step scatters from glass to glass by 0.6 to 1.2 V, depending on the layer, so only the mean of many is a prediction. A state's shares are as the DFT code divides it among the atoms, and another division would give other shares.", "zero_of_the_shifts": "The blank only adds HfO₂ to HfO₂, which should shift nothing, yet its vacuum step lies 0.26 ± 0.05 V from that of the stack with no layer, for an unknown cause. So the zero of these shifts is unsure by about that much, and those from the blank were mostly more negative than the measured ones.", "threshold_shift_of_all_cells_V": {"mean": -0.496, "standard_error": 0.076, "cells": 128, "mean_from_the_stack_with_no_layer": -0.231}, "r2SCAN": {"vacuum_step_hafnia_less_silica_eV": -1.076, "slab_gap_eV": 3.654, "highest_filled_state_shares": {"O": 0.94, "Si": 0.04, "Hf": 0.0, "Sc": 0.0, "Ca": 0.02}, "lowest_empty_state_shares": {"O": 0.38, "Si": 0.06, "Hf": 0.1, "Sc": 0.44, "Ca": 0.03}, "threshold_shift_V": -0.517, "largest_force_left_eV_per_angstrom": 0.097, "dopants": {"Ca": {"effective_coordination_number": 4.69, "oxygen_bond_angstrom": 2.317, "share_of_its_oxygens_on_Si": 0.35, "share_of_its_oxygens_on_Hf": 0.8}, "Sc": {"effective_coordination_number": 4.9, "oxygen_bond_angstrom": 2.072, "share_of_its_oxygens_on_Si": 0.25, "share_of_its_oxygens_on_Hf": 0.8}}, "Si_O_Si_bridges": 43, "oxygens_on_one_Si": 10, "O_O_bonds": 0}, "structure_from_the_learned_potentials": {"cell_angstrom": [10.5, 10.5, 28.0], "elements": "O O O Si O O Si O O Si Si Si O O Si Si O Si O Si O Si Si Si O O Si O Si O O O Si Si O O Si O O Si O O Si O O O O O O O O O O Si O Si Si O O Si O O O O O O O O Si O O O O O O O Hf Hf Hf Hf Hf Hf O Hf O Hf O O O O Hf O Hf O O O Hf O O Hf O O O O O O Hf Hf O O O O Hf Hf O O O O O O O O O O Hf O O O O O Hf Hf Hf Hf O Hf O Hf O O O O O Hf Sc O O O Ca Ca Ca Sc O O O Sc Sc O O Ca O O", "tags": "100100001000001110111101111100100010100001000010111100110001100001110101211222212111111212221122221122111111212121212111212221212211222212121221111111111111111111", "positions_angstrom": [[3.619, 8.133, 14.256], [1.394, 6.51, 7.269], [8.62, 4.161, 5.012], [0.452, 6.151, 10.917], [8.257, 10.079, 8.552], [5.277, 7.773, 5.484], [3.845, 8.242, 6.052], [9.301, 0.424, 6.45], [4.769, 8.534, 9.839], [4.896, 7.31, 8.762], [1.675, 0.043, 8.638], [8.517, 4.153, 8.14], [9.757, 8.275, 7.183], [2.667, 0.768, 7.6], [8.142, 9.886, 10.221], [7.173, 2.323, 10.804], [4.121, 2.278, 9.838], [6.628, 7.547, 6.338], [4.887, 5.901, 9.557], [4.367, 2.81, 11.336], [4.049, 4.438, 11.486], [5.427, 8.534, 11.302], [4.367, 3.67, 6.055], [4.458, 9.523, 14.105], [7.537, 4.478, 14.202], [8.478, 3.182, 11.328], [9.176, 4.581, 10.855], [0.315, 4.532, 10.493], [2.022, 5.938, 5.887], [6.277, 7.185, 7.904], [9.478, 9.586, 10.991], [3.202, 4.806, 5.92], [3.911, 0.792, 6.59], [8.727, 9.536, 7.101], [6.57, 2.675, 9.32], [3.847, 7.892, 7.656], [6.572, 5.562, 13.542], [3.892, 2.138, 5.632], [4.679, 3.568, 7.644], [0.535, 7.675, 7.99], [0.061, 2.708, 6.181], [7.5, 0.764, 10.786], [7.195, 4.681, 5.682], [7.486, 8.92, 6.27], [1.434, 8.998, 8.234], [0.747, 5.16, 5.17], [6.84, 7.08, 13.908], [3.81, 9.864, 5.809], [0.325, 7.109, 9.571], [7.018, 8.772, 10.984], [5.064, 9.519, 12.53], [3.441, 2.058, 12.366], [7.202, 4.192, 7.22], [10.064, 4.243, 5.832], [6.529, 5.316, 11.85], [5.122, 5.608, 11.125], [5.148, 2.332, 8.572], [7.341, 6.294, 5.621], [0.371, 0.977, 8.436], [2.554, 1.418, 13.527], [2.116, 10.492, 10.157], [2.702, 7.331, 5.297], [9.688, 4.899, 7.283], [8.979, 2.593, 8.256], [5.714, 4.137, 5.204], [1.62, 6.674, 11.927], [4.494, 4.576, 17.041], [8.324, 4.935, 9.517], [9.943, 1.676, 7.305], [9.437, 5.994, 11.682], [5.21, 1.019, 7.586], [3.377, 0.234, 14.268], [9.817, 0.897, 22.988], [2.525, 5.232, 14.907], [6.056, 7.644, 18.059], [1.068, 3.29, 20.972], [2.82, 4.708, 21.453], [1.067, 2.045, 22.56], [8.073, 7.29, 22.563], [9.746, 5.456, 17.538], [6.32, 4.709, 21.453], [7.767, 2.877, 18.767], [7.902, 1.332, 17.01], [7.889, 8.444, 18.768], [0.555, 7.018, 17.62], [1.304, 8.397, 18.888], [6.278, 4.359, 19.272], [8.079, 8.539, 20.981], [3.992, 2.078, 16.842], [1.069, 5.818, 21.173], [9.82, 9.954, 21.466], [1.071, 8.54, 20.98], [9.753, 0.468, 17.681], [1.194, 9.526, 17.262], [9.823, 8.586, 22.942], [2.819, 8.588, 22.936], [8.069, 2.043, 22.558], [2.817, 3.34, 22.928], [8.363, 6.58, 18.35], [4.401, 3.253, 18.783], [9.818, 3.339, 22.933], [4.568, 0.57, 21.169], [9.815, 9.56, 19.288], [8.009, 1.049, 13.92], [2.853, 1.99, 19.172], [2.766, 9.835, 19.374], [4.634, 8.752, 18.848], [0.766, 4.144, 15.141], [4.571, 5.822, 21.165], [10.024, 4.522, 19.309], [6.316, 3.339, 22.924], [2.734, 4.493, 19.259], [2.817, 9.956, 21.462], [5.801, 0.928, 16.615], [2.824, 6.145, 22.981], [5.984, 1.918, 18.504], [8.071, 0.566, 21.174], [9.563, 1.959, 19.072], [1.196, 0.816, 12.937], [2.425, 2.663, 14.605], [2.818, 0.9, 22.984], [4.984, 5.138, 14.046], [1.066, 0.568, 21.175], [4.566, 3.296, 20.97], [6.318, 9.957, 21.462], [6.417, 9.753, 19.387], [6.32, 6.146, 22.98], [4.468, 10.074, 17.363], [8.074, 3.29, 20.972], [8.071, 5.819, 21.169], [9.907, 0.668, 13.909], [4.204, 3.613, 15.322], [4.567, 2.046, 22.554], [4.572, 7.292, 22.56], [9.819, 6.144, 22.986], [9.82, 4.705, 21.458], [8.194, 4.018, 17.14], [1.07, 7.291, 22.564], [10.006, 2.729, 14.562], [6.322, 8.588, 22.933], [0.95, 1.586, 17.524], [4.57, 8.544, 20.977], [6.316, 0.899, 22.982], [1.046, 3.036, 18.921], [3.25, 6.418, 13.423], [5.909, 2.583, 11.797], [0.981, 4.148, 17.116], [4.735, 7.06, 11.856], [7.528, 9.117, 13.538], [1.043, 9.27, 11.51], [2.609, 5.82, 17.349], [10.301, 8.675, 15.845], [10.081, 5.645, 15.493], [5.726, 9.933, 15.026], [5.88, 2.497, 15.271], [2.687, 0.609, 17.71], [7.958, 2.791, 15.05], [9.831, 9.09, 13.94], [10.266, 0.244, 15.736], [6.507, 5.652, 17.336], [3.083, 7.442, 18.666], [8.729, 9.082, 17.028]]}, "structure_after_r2SCAN": {"cell_angstrom": [10.5, 10.5, 28.0], "elements": "O O O Si O O Si O O Si Si Si O O Si Si O Si O Si O Si Si Si O O Si O Si O O O Si Si O O Si O O Si O O Si O O O O O O O O O O Si O Si Si O O Si O O O O O O O O Si O O O O O O O Hf Hf Hf Hf Hf Hf O Hf O Hf O O O O Hf O Hf O O O Hf O O Hf O O O O O O Hf Hf O O O O Hf Hf O O O O O O O O O O Hf O O O O O Hf Hf Hf Hf O Hf O Hf O O O O O Hf Sc O O O Ca Ca Ca Sc O O O Sc Sc O O Ca O O", "tags": "100100001000001110111101111100100010100001000010111100110001100001110101211222212111111212221122221122111111212121212111212221212211222212121221111111111111111111", "positions_angstrom": [[3.451, 7.991, 14.102], [1.394, 6.51, 7.269], [8.62, 4.161, 5.012], [0.394, 6.059, 10.843], [8.257, 10.079, 8.552], [5.277, 7.773, 5.484], [3.845, 8.242, 6.052], [9.301, 0.424, 6.45], [4.806, 8.542, 9.814], [4.896, 7.31, 8.762], [1.675, 0.043, 8.638], [8.517, 4.153, 8.14], [9.757, 8.275, 7.183], [2.667, 0.768, 7.6], [8.06, 9.955, 10.23], [7.054, 2.316, 10.789], [4.088, 2.219, 9.808], [6.628, 7.547, 6.338], [4.821, 5.878, 9.478], [4.273, 2.8, 11.295], [3.96, 4.435, 11.359], [5.478, 8.492, 11.266], [4.367, 3.67, 6.055], [4.286, 9.379, 13.983], [7.36, 4.157, 13.911], [8.421, 3.093, 11.277], [9.122, 4.499, 10.831], [0.255, 4.451, 10.406], [2.022, 5.938, 5.887], [6.277, 7.185, 7.904], [9.407, 10.02, 11.09], [3.202, 4.806, 5.92], [3.911, 0.792, 6.59], [8.727, 9.536, 7.101], [6.524, 2.786, 9.317], [3.847, 7.892, 7.656], [6.428, 5.336, 13.45], [3.892, 2.138, 5.632], [4.679, 3.568, 7.644], [0.535, 7.675, 7.99], [0.061, 2.708, 6.181], [7.179, 0.739, 10.627], [7.195, 4.681, 5.682], [7.486, 8.92, 6.27], [1.434, 8.998, 8.234], [0.747, 5.16, 5.17], [6.687, 6.744, 14.153], [3.81, 9.864, 5.809], [0.242, 7.113, 9.557], [7.076, 8.718, 10.948], [5.029, 9.43, 12.482], [3.321, 2.126, 12.366], [7.202, 4.192, 7.22], [10.064, 4.243, 5.832], [6.486, 5.288, 11.744], [5.078, 5.577, 11.032], [5.148, 2.332, 8.572], [7.341, 6.294, 5.621], [0.371, 0.977, 8.436], [2.355, 1.262, 13.344], [2.13, 10.454, 10.145], [2.702, 7.331, 5.297], [9.688, 4.899, 7.283], [8.979, 2.593, 8.256], [5.714, 4.137, 5.204], [1.6, 6.598, 11.773], [4.146, 4.493, 16.63], [8.289, 4.931, 9.511], [9.943, 1.676, 7.305], [9.424, 5.895, 11.669], [5.21, 1.019, 7.586], [3.239, 0.116, 14.072], [9.409, 0.85, 22.521], [2.249, 4.998, 14.479], [5.661, 7.556, 17.583], [0.66, 3.243, 20.506], [2.412, 4.66, 20.987], [0.66, 1.998, 22.093], [7.666, 7.242, 22.096], [9.37, 5.364, 17.024], [5.912, 4.661, 20.986], [7.438, 2.872, 18.365], [7.559, 1.231, 16.593], [7.506, 8.366, 18.264], [0.181, 6.983, 17.084], [0.914, 8.32, 18.441], [5.898, 4.334, 18.822], [7.671, 8.492, 20.514], [3.679, 2.008, 16.546], [0.661, 5.771, 20.706], [9.412, 9.906, 20.999], [0.663, 8.492, 20.513], [9.398, 0.386, 17.175], [0.828, 9.494, 16.845], [9.416, 8.539, 22.476], [2.411, 8.541, 22.469], [7.661, 1.995, 22.091], [2.409, 3.293, 22.462], [7.998, 6.522, 17.822], [4.033, 3.218, 18.373], [9.41, 3.291, 22.467], [4.16, 0.522, 20.703], [9.401, 9.471, 18.79], [7.714, 0.743, 13.526], [2.431, 1.938, 18.756], [2.348, 9.753, 18.934], [4.237, 8.639, 18.395], [0.426, 3.933, 14.7], [4.163, 5.775, 20.698], [9.595, 4.459, 18.84], [5.909, 3.292, 22.457], [2.355, 4.447, 18.812], [2.409, 9.909, 20.996], [5.453, 0.836, 16.399], [2.416, 6.098, 22.515], [5.664, 1.874, 18.191], [7.663, 0.519, 20.707], [9.21, 1.872, 18.621], [1.089, 0.599, 12.674], [2.066, 2.418, 14.46], [2.411, 0.852, 22.518], [4.815, 4.96, 13.838], [0.659, 0.52, 20.708], [4.158, 3.248, 20.503], [5.911, 9.91, 20.995], [6.02, 9.688, 18.883], [5.913, 6.098, 22.514], [4.016, 9.997, 16.975], [7.667, 3.243, 20.505], [7.664, 5.772, 20.703], [9.619, 0.409, 13.289], [3.891, 3.414, 14.985], [4.16, 1.998, 22.087], [4.164, 7.245, 22.093], [9.412, 6.096, 22.519], [9.413, 4.658, 20.991], [7.849, 3.937, 16.705], [0.663, 7.243, 22.098], [9.726, 2.506, 14.038], [5.914, 8.54, 22.467], [0.56, 1.53, 17.029], [4.162, 8.497, 20.511], [5.909, 0.852, 22.516], [0.632, 2.953, 18.468], [3.134, 6.263, 13.212], [5.805, 2.6, 11.788], [0.61, 4.064, 16.69], [4.746, 7.023, 11.783], [7.347, 8.845, 13.967], [0.973, 9.117, 11.325], [2.243, 5.718, 16.895], [10.104, 8.553, 15.463], [9.771, 5.457, 15.004], [5.517, 9.725, 14.966], [5.565, 2.278, 14.944], [2.292, 0.562, 17.301], [7.682, 2.424, 14.681], [9.716, 8.826, 13.541], [9.867, 0.109, 15.217], [6.157, 5.629, 16.698], [2.668, 7.363, 18.193], [8.338, 8.96, 16.476]]}, "run_times": ["melt and quench of 2 cells with the learned potential PET-MAD, 64 runs (162 atoms): 2,606 to 8,072 s each on 4 vCPUs (AMD EPYC, Intel Xeon).", "r²SCAN relaxation, 128 runs (162 atoms): 84 to 991 s each on 16 vCPUs (AMD EPYC, Intel Xeon).", "HSE06 single point, 4 runs (162 atoms): 425 to 813 s each on 16 vCPUs (AMD EPYC, Intel Xeon)."]}